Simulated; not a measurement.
{"formula": "ZnSO4", "space_group": "Pnma", "property": "point defect", "of": {"defect": "C on O's site", "site": ["O", "8d", 0.125, 0.0663, 0.3331]}, "method": {"name": "HSE06 supercell at one k-point, with the atoms held where r²SCAN left them after a search in PBEsol, and corrected for its size", "program": "VASP 6.6.1, with our DFT code for the band gap and the permittivities, and pydefect 0.10.1 for the correction"}, "notes": ["Only the nearest neighbours are listed, so longer bonds may be left out.", "The remaining notes are on the crystal's structure and ground state.", "The gap in r²SCAN is typically 20 to 30% too narrow, by our tests."], "caution": "Some of these results are doubtful; see the notes after them.", "values": {"host_band_gap_eV": 6.23, "stable_charges": [2, 1, 0, -2], "transition_levels": [{"charges": "+2/+1", "above_valence_band_eV": 2.92, "below_conduction_band_eV": 3.31}, {"charges": "+1/0", "above_valence_band_eV": 3.12, "below_conduction_band_eV": 3.11}, {"charges": "0/-2", "above_valence_band_eV": 3.86, "below_conduction_band_eV": 2.37}]}, "structure": {"cell": {"a": 8.615, "b": 6.678, "c": 4.763}, "sites": [["Zn", "4a", 0, 0, 0], ["S", "4c", 0.1785, 0.25, 0.4709], ["O", "4c", 0.1261, 0.25, 0.7676], ["O", "4c", 0.353, 0.25, 0.453], ["O", "8d", 0.125, 0.0663, 0.3331]], "relaxed_in": "r²SCAN", "starting_structure": "a measured one from the Crystallography Open Database"}, "ground_state": {"method": "r²SCAN", "program": "our DFT code", "energy_above_hull_meV_per_atom": 0, "magnetic_order": "none"}, "notes_on_the_results": {"notes": ["By its imaginary polar vibration the perfect crystal would distort at 0 K, and these numbers are for the undistorted form.", "Charges from +2 to −2 were calculated, in a supercell of 96 atoms whose images lie 10.9 Å apart. There, at one mean-value k-point, away from Γ, VASP relaxed 19 defect structures with PBEsol, and then, with r²SCAN, the best at each charge that the defect held. A relaxation stops, often at its first step in the second functional, once it is predicted to gain under 4 meV more in the first or 8 meV in the second, and that gain is counted. One that runs out of steps may have up to 50 meV left. The size correction (after Kumagai and Oba) uses a static permittivity taken as 9 to 59 by axis. In our DFT code's perturbation theory with r²SCAN a polar vibration is imaginary, at 43i cm⁻¹, so the crystal has no static permittivity of its own, and that vibration is taken as real and very soft. Of three sites it is on the one that is lowest at a charge of −2, by 0.06 and 0.29 eV in PBEsol. Its other charges were started only there, and on another site its levels may differ.", "VASP then ran HSE06 on five of the defect's structures and on the perfect cell, with the atoms held. Those are the states that were stable in r²SCAN or might become so, and the hybrid hasn't tested any other charge. The valence-band top is the perfect cell's highest level, moved by r²SCAN's step from its k-point to the true top, and the gap of 6.2 eV is HSE06's by our DFT code.", "As the Fermi level rises through the gap, the defect's charge goes from +2 to +1, then 0, then −2. (+2/+1) lies 2.92 eV above the valence-band top and 3.31 eV below the conduction-band bottom. (+1/0) lies 3.12 eV above the valence-band top and 3.11 eV below the conduction-band bottom. (0/−2) lies 3.86 eV above the valence-band top and 2.37 eV below the conduction-band bottom. It takes more than one electron at once (negative U), and there the charge −1 lies 0.16 eV higher.", "Counting from the valence-band top, the study from r²SCAN's energies, in the same gap, has (+2/+1) at 2.80 eV; (+1/0) at 3.18 eV; (0/−1) at 3.87 eV; (−1/−2) at 3.89 eV.", "At a charge of −2, it has 1 S at 1.62 Å and 3 Zn at 1.96 to 2.09 Å, where O had 1 S at 1.47 Å and 1 Zn at 1.97 Å, and lies 0.3 Å off the site, and 2 Zn atoms have moved 1.1 Å towards the defect's site. At a charge of 0, it has 1 O at 1.22 Å, where O had 1 S at 1.47 Å (of which 1 S is now 1.87 Å away), and lies 0.3 Å off the site, and one S atom has moved 1.3 Å off its site. At a charge of +1, with one unpaired electron and 77% of the atoms' spin on one S and three O, it has 1 O at 1.17 Å, where O had 1 S at 1.47 Å (of which 1 S is now 2.12 Å away), and lies 0.5 Å off the site, and one S atom has moved 1.3 Å off its site. At a charge of +2, it has 1 O at 1.13 Å, where O had 1 S at 1.47 Å (of which 1 S is now 2.83 Å away), and lies 0.8 Å off the site, and one S atom has moved 1.6 Å off its site.", "At a charge of +2, HSE06 leaves a force of 1.0 eV/Å, net of any in the perfect cell, on an atom, so that state might gain up to some tenths of an eV by relaxing.", "The charge +1 is stable by only 0.10 eV, which is within this method's error, so it may not be stable at all. HSE06 often makes so wide a gap too narrow, by a few tenths of an eV or, in the widest, by over 2 eV, so levels may lie further from one edge or both than is given, and one just inside the true gap may be missed.", "Another form of this crystal is 2 meV per atom lower, so this one may be unstable to a distortion that this supercell can't hold."], "on_the_method": {"known_error": "Only two deep acceptors' levels were checked, which were 0.06 and 0.13 eV deeper than measured."}}, "run_times": {"this_property": ["Our DFT code, r²SCAN single point (24 atoms, 36 k-points): 9 s on 4 vCPUs (Intel Xeon 6975P-C).", "Our DFT code, HSE06 single point (24 atoms, 24 k-points): 26 s on 16 vCPUs (AMD EPYC).", "Our DFT code, r²SCAN single point with band energies (24 atoms, 90 k-points, bands at 4 k-points): 14 s on 4 vCPUs (Intel Xeon).", "Our DFT code, r²SCAN DFPT Γ-point phonons, permittivity and Born charges with their ground state (24 atoms, 36 k-points, further k-points of its own for the field's response): 46 s on 16 vCPUs (AMD EPYC).", "pydefect, finite-size charge corrections, 22 runs: 2 to 4 s each on 4 vCPUs, summing to 61 s.", "Its runs, timed or not, include those on the perfect crystal, and the semilocal search for the defect's structures."]}}